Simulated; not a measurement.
{"formula": "Rb2Cr2US6", "space_group": "C2/m", "property": "orbital make-up of the electronic states", "method": {"name": "r²SCAN+rVV10, with Löwdin's projections of the states", "program": "our DFT code", "known_error": "In our tests on 61 crystals, our DFT code and VASP agreed within 0.05 eV on a centre and 1 point on a share nine times in ten, but another choice of orbitals often changes a share by 10 to 60% of itself, and typically moves a centre by 0.1 eV, or by 0.3 for an early metal's d and 0.7 for a metal's p."}, "notes": ["Our DFT code projects the states on free atoms' orbitals, made orthogonal by Löwdin's method, and our own script averages over energy, so counts and shares are approximate.", "A shell's centre is the mean energy of the middle 80% of its filled states, over all its element's atoms, and its marks are the means around their 10% and 90% points. Its count includes its share of the bonds, so a formally empty shell has one too.", "Energies are from the valence-band top, and states are counted down to −12 eV, or −17 for Rb 4p, Cr 3d, U 6d and S 3p. A shell may have gaps between its marks, so its centre is a mean and needn't be a level. Weight in a distant band can pull a mark far out, and the centre too.", "In reality the 5f states of U are much changed by spin–orbit coupling and by correlation, which are left out, so their figures are only a rough guide.", "The shares of the highest filled and the lowest empty state are means over any states that are degenerate with them. Those within 0.3 eV can differ, since a flatter band nearby can outweigh that state.", "The rest of the states lies in shells that aren't named, such as most elements' outer s, or in no orbital, as between the atoms. Most metals' empty p shells aren't projected on, so their neighbours' counts and shares take in part of that weight.", "The d shell of U is wide enough to take in part of the neighbours' states, so its weight in the filled states can be too high.", "These states are calculated without spin–orbit coupling, which would split Rb 4p.", "The remaining notes are on the crystal's structure and ground state.", "A partly filled 5f shell has several states in r²SCAN, and a calculation can end in one that is up to 0.1 eV per atom above the lowest, with another gap and another ranking of the magnetic orders.", "The ground state's moments on uranium are the spins alone, without the orbital moments that spin–orbit coupling brings. The real moments on uranium, and their order, may be quite different, or they may vanish.", "r²SCAN puts the filled 5f levels of uranium too high and the empty ones too low, so the real gap may be much wider than r²SCAN's.", "The ground state's two gaps alone don't show whether spin–orbit coupling has inverted the bands.", "r²SCAN+rVV10 can choose the wrong magnetic order, or give one to a crystal that really has none."], "caution": "The crystal's structure or ground state is in some doubt; see the notes after the results.", "structure": {"cell": {"a": 6.288, "b": 11.134, "c": 8.019, "beta": 104.55}, "sites": [["Rb", "4g", 0, 0.1612, 0], ["Cr", "4h", 0, 0.3335, 0.5], ["U", "2c", 0, 0, 0.5], ["S", "4i", 0.3066, 0, 0.3204], ["S", "8j", 0.2353, 0.1808, 0.6767]], "relaxed_in": "r²SCAN+rVV10", "starting_structure": "a calculated one from the Alexandria database"}, "values": {"filled_shells": {"Rb 4p": {"electrons_per_atom": 6.0, "centre_eV": -11.86, "lower_mark_eV": -12.6, "upper_mark_eV": -11.6}, "Cr 3d": {"electrons_per_atom": 4.7, "centre_eV": -2.79, "lower_mark_eV": -5.3, "upper_mark_eV": -1.4}, "U 6d": {"electrons_per_atom": 2.4, "centre_eV": null, "lower_mark_eV": null, "upper_mark_eV": -2.4}, "U 5f": {"electrons_per_atom": 2.9, "centre_eV": -0.83, "lower_mark_eV": -2.9, "upper_mark_eV": -0.1}, "S 3p": {"electrons_per_atom": 4.7, "centre_eV": -3.25, "lower_mark_eV": -4.8, "upper_mark_eV": -1.8}}, "shares_within_0.3_eV_of_the_valence_band_top_percent": {"U 5f": 85, "S 3p": 8, "Cr 3d": 6, "the rest": 2}, "shares_within_0.3_eV_of_the_conduction_band_bottom_percent": {"U 5f": 45, "Cr 3d": 29, "S 3p": 17, "U 6d": 2, "the rest": 7}, "shares_of_the_highest_filled_state_percent": {"U 5f": 84, "S 3p": 13, "Cr 3d": 1, "the rest": 2}, "shares_of_the_lowest_empty_state_percent": {"U 5f": 44, "Cr 3d": 35, "S 3p": 11, "U 6d": 2, "the rest": 8}, "other_spins_edge_below_the_valence_band_top_eV": 1.36, "other_spins_edge_above_the_conduction_band_bottom_eV": 0.87, "top_and_bottom_have_opposite_spins": false}, "ground_state": {"method": "r²SCAN+rVV10", "program": "our DFT code", "energy_above_hull_meV_per_atom": 25, "magnetic_order": "ferromagnetic", "kind_of_order_is_decided_in_this_method": false}, "notes_on_the_results": {"notes": ["Part of U 6d lies far down, among the s bands, which pull its lower mark down to −13.3 eV, and can pull its centre too, which comes out at −5.63 eV, so neither is given as a value.", "The highest energy at which Rb 4p holds most of the states is −11.46 eV, and the next band begins 5.70 eV above that.", "The remaining notes are on the crystal's structure and ground state.", "The magnetic order is undecided, since the lowest states are too close to rank with confidence."]}, "run_times": {"this_property": ["Our DFT code, r²SCAN+rVV10 single point with density of states (11 atoms, 144 k-points, 847-point k-mesh for the density of states, spin-polarised): 2.9 min on 16 vCPUs (Intel Xeon)."]}}